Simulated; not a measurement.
{"formula": "SrCO3", "space_group": "R-3c", "property": "Bader charges", "method": {"name": "r²SCAN, with Bader's analysis of the density", "program": "our DFT code", "known_error": "In our tests on over 100 crystals, our DFT code's and VASP's mean charges of an element differed by 0.01 e in the median, and by about 0.3 e at most, in perchlorates, where our DFT code's match a calculation with all the electrons."}, "notes": ["A Bader charge is not an oxidation state: in a salt it's usually smaller, and in an alloy it also counts how the atoms share the space.", "Our own script averages the atoms' charges, and gives any maximum of the density on a bond between two like atoms of a non-metal or metalloid to those atoms.", "The remaining notes are on the crystal's structure and ground state.", "The gap in r²SCAN is typically 20 to 30% too narrow, by our tests."], "structure": {"cell": {"a": 5.205, "c": 18.419}, "sites": [["Sr", "6b", 0, 0, 0], ["C", "6a", 0, 0, 0.25], ["O", "18e", 0.2473, 0, 0.25]], "relaxed_in": "r²SCAN", "starting_structure": "a calculated one from the Materials Project"}, "values": {"mean_charges_e": {"Sr": 1.7, "C": 2.36, "O": -1.35}, "mean_basin_volumes_Å3": {"Sr": 17.5, "C": 3.5, "O": 17.0}}, "ground_state": {"method": "r²SCAN", "program": "our DFT code", "energy_above_hull_meV_per_atom": 53, "magnetic_order": "none"}, "notes_on_the_results": {"notes": ["The remaining notes are on the crystal's structure and ground state.", "The crystal lies 53 meV per atom above another structure of this formula, a measured one (COD 9008198) in space group Pnma."]}, "run_times": {"this_property": ["Our DFT code, r²SCAN single point with Bader charges (10 atoms, 245 k-points): 16 s on 4 vCPUs (Intel Xeon)."]}}